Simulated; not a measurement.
{"formula": "Nb2Al", "space_group": "P4_2/mnm", "property": "Bader charges", "method": {"name": "r²SCAN, with Bader's analysis of the density", "program": "our DFT code", "known_error": "In our tests on over 100 crystals, our DFT code's and VASP's mean charges of an element differed by 0.01 e in the median, and by about 0.3 e at most, in perchlorates, where our DFT code's match a calculation with all the electrons."}, "notes": ["Sites are numbered by element in the order of the structure's list, and are given only where an element's atoms differ by 0.05 e or more.", "A Bader charge is not an oxidation state: in a salt it's usually smaller, and in an alloy it also counts how the atoms share the space.", "Our own script averages the atoms' charges, and gives any maximum of the density on a bond between two like atoms of a non-metal or metalloid to those atoms.", "Electrons between the atoms, as in an electride, count as an atom's unless the density has a maximum there."], "structure": {"cell": {"a": 9.967, "c": 5.16}, "sites": [["Nb", "4f", 0.3961, 0.3961, 0], ["Nb", "8i", 0.1274, 0.4649, 0], ["Nb", "8j", 0.1814, 0.1814, 0.2529], ["Al", "2a", 0, 0, 0], ["Al", "8i", 0.067, 0.739, 0]], "relaxed_in": "r²SCAN", "starting_structure": "a calculated one from the Materials Project"}, "values": {"mean_charges_e": {"Nb": 0.15, "Al": -0.31}, "charges_of_unlike_sites_e": {"Nb1": 0.26, "Nb2": 0.12, "Nb3": 0.13, "Al1": -0.57, "Al2": -0.24}, "mean_basin_volumes_Å3": {"Nb": 17.9, "Al": 15.5}}, "ground_state": {"method": "r²SCAN", "program": "our DFT code", "energy_above_hull_meV_per_atom": 0, "magnetic_order": "none"}, "run_times": {"this_property": ["Our DFT code, r²SCAN single point with Bader charges (30 atoms, 180 k-points): 34 s on 16 vCPUs (Intel Xeon)."]}}